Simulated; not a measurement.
{"formula": "ZrTe", "space_group": "P-6m2", "property": "dilute substitutional solute", "of": {"solute": "Mn"}, "method": {"name": "r²SCAN supercell, relaxed in a fixed cell and corrected for its strain", "program": "dft", "known_error": "In pure non-magnetic metals, plain r²SCAN missed 22 measured heats of solution by 0.13 eV on average and up to 0.5, 32 changes of volume by 0.6 Å³ and up to 3.8, with transition metals' the worst, and 18 bindings with a vacancy by 0.07 eV and up to 0.2, and all three heats at saturation were 0.3 to 0.7 eV too high; no compound was checked."}, "notes": ["One atom of Mn took the place of one of Zr or Te in a supercell of 54 atoms that repeats every 11.4 Å, and the atoms were relaxed in the fixed cell. Each of two unlike sites was calculated.", "The values leave out spin–orbit coupling."], "caution": "Some of these results are doubtful; see the notes after them.", "values": {"replaces": "Zr", "heat_of_solution_from_its_element_eV": 1.29, "chemical_potential_of_the_replaced_atom_for_that_heat_from_its_element_eV": -0.74, "heat_of_solution_at_saturation_eV": 1.29, "change_of_volume_Å3_per_solute_atom": 0.5, "solute_moment_μB": 4.2}, "structure": {"cell": {"a": 3.806, "c": 3.869}, "sites": [["Zr", "1a", 0, 0, 0], ["Te", "1d", "1/3", "2/3", 0.5]], "relaxed_in": "r²SCAN", "starting_structure": "a measured one from the Crystallography Open Database"}, "ground_state": {"method": "r²SCAN", "program": "dft", "energy_above_hull_meV_per_atom": 0, "magnetic_order": "none"}, "notes_on_the_results": {"notes": ["Its heat of solution on Zr is 1.29 eV, counted from antiferromagnetic δ-Mn (space group Im-3m, lower in r²SCAN than its usual form). That is for the growth of the host that favours the solute most, with a chemical potential, counted from the element at 0 K, of −0.74 eV for Zr, in equilibrium with solid Zr₃Te₄ (structure by analogy). The heat would be 2.81 eV on Te, in the growth that favours each. So those differences needn't be site preferences. The Mn prefers the site of Zr to that of Te by 1.92 eV where the host is grown poorest in Zr, and the site of Zr to that of Te by 1.11 eV where it is poorest in Te. None of the compounds of Mn that were calculated would form first in that growth, so the heat at saturation is the same. The higher the heat at saturation, the less dissolves.", "With the Mn on Zr, relaxing moves the nearest atoms: 6 Te by 0.01 Å inwards. The Mn stays on the site, and as nearest neighbours has 6 Te at 2.91 Å. By the cell's stress and the host's bulk modulus, each atom of Mn would swell the crystal by 0.5 Å³, or 2% of a mean atom's volume. The Mn has a moment of 4.24 μB. A real solute's may fluctuate or be screened, which this calculation can't show, and its size and heat depend on it. The cell has a net moment of 3.88 μB, along the solute's.", "On Te the Mn would change the volume by −1.2 Å³, has a moment of 3.84 μB, and has 6 Zr at 2.90 Å.", "No site between the atoms was calculated. Each cell was relaxed again after the Mn had been pushed 0.3 Å off its place, so that no symmetry could hold it. That gained no more than 0.02 eV. A lower form may still have been missed. Zero-point motion and the entropy of vibrations are left out.", "Only the neutral solute was calculated. The host's bands only touch or overlap slightly, so the real crystal may have a gap, and a charged solute may then cost less.", "The remaining notes are on the crystal's structure and ground state.", "The ground state's bands, in r²SCAN, touch or overlap only slightly, and that functional can close a real gap."]}, "run_times": {"this_property": ["Choice of a supercell: 4 s on 16 vCPUs (AMD EPYC).", "r²SCAN single point, 3 runs (2 atoms, 15×15×15 k-mesh): 7 to 9 s each on 4 vCPUs (AMD EPYC), summing to 25 s.", "r²SCAN single point, 4 runs (54 atoms, spin-polarised): from 68 s (3×3×3 k-mesh) to 2.7 min (5×5×5 k-mesh) on 16 vCPUs (AMD EPYC), summing to 7.5 min.", "r²SCAN relaxation in a fixed cell, 8 runs (54 atoms, 3×3×3 k-mesh): from 29 s (4 steps) to 6.8 min (spin-polarised, 6 steps) on 16 vCPUs (AMD EPYC), summing to 18 min.", "Together these used 6.9 vCPU-hours.", "Its runs, timed or not, include those on the perfect crystal, but not any shared ones behind its elements' energies and its competing phases."]}}